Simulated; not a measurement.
{"formula": "GdY2Mg3ZnGa2", "space_group": "Amm2", "property": "relaxed structure and formation energy", "method": {"name": "r²SCAN", "program": "dft", "known_error": "On alloys and other crystals with few anions or none in our tests, it missed measured formation enthalpies by 0.05 eV per atom and volumes by 1.5% on average. Its competing phases and elements may have used any of our builds. Put on one zero, their energies agreed within 0.13 meV per atom in nine of ten, but about one magnetic run in fifty ended in another state."}, "notes": ["A learned potential took the relaxation's first steps, and DFT finished it. No distortion of lower symmetry was looked for, except any that an order of spins or orbitals brings, so the crystal may be unstable against one.", "The hull is built from a list of measured and predicted phases of these elements, in the same method. Most of those were relaxed by a learned potential and then loosely by DFT, which in a few left the potential's cell as it was.", "In our tests the cohesive energies of 22 transition metals missed by 0.4 eV per atom on average, and a compound carries its elements' errors in proportion.", "The states at the Fermi level are averaged over about 0.1 eV.", "A label such as Mg1 counts that element's sites, in the structure's order.", "Our list of phases has no other structure of this formula, so none was compared.", "r²SCAN can choose the wrong magnetic order in a metal."], "structure": {"cell": {"a": 4.387, "b": 12.705, "c": 7.301}, "sites": [["Gd", "2a", 0, 0, 0], ["Y", "4d", 0, 0.2109, 0.3672], ["Mg", "2b", 0.5, 0, 0.3347], ["Mg", "4e", 0.5, 0.1214, 0.6992], ["Zn", "2a", 0, 0, 0.576], ["Ga", "4e", 0.5, 0.1674, 0.0784]], "relaxed_in": "r²SCAN", "before_relaxation": {"source": "a calculated one from the Open Quantum Materials Database", "space_group": "Amm2", "cell": {"a": 4.4, "b": 12.699, "c": 7.323}, "sites": [["Gd", "2a", 0, 0, 0], ["Y", "4d", 0, 0.2108, 0.3676], ["Mg", "2b", 0.5, 0, 0.3354], ["Mg", "4e", 0.5, 0.1215, 0.6998], ["Zn", "2a", 0, 0, 0.5782], ["Ga", "4e", 0.5, 0.1668, 0.0784]]}}, "values": {"formation_energy_eV_per_atom": -0.502, "energy_above_hull_meV_per_atom": 0, "cohesive_energy_eV_per_atom": 3.23, "band_gap_eV": 0.0, "states_at_fermi_level_per_eV_per_atom": 0.39, "unenhanced_sommerfeld_coefficient_mJ_per_K2_per_mol_of_atoms": 0.92, "density_g_per_cm3": 5.0, "volume_Å3_per_atom": 22.61, "magnetic_order": "antiferromagnetic", "kind_of_order_is_decided_in_this_method": true, "net_moment_μB_per_formula_unit": 0.0, "dimensions_of_bonding": 3, "is_polar": true, "nearest_neighbours_Å": {"Mg–Zn": 2.81, "Mg–Ga": 2.82, "Y–Zn": 3.08, "Gd–Zn": 3.1}, "neighbours": {"Gd": "1 Zn at 3.10 Å, 4 Ga at 3.11 Å, 6 Mg (2 at 3.28 and 4 at 3.47 Å) and 4 Y (2 at 3.79 and 2 at 3.80 Å)", "Y": "1 Zn at 3.08 Å, 4 Ga at 3.09 Å, 6 Mg (2 at 3.29, 2 at 3.46 and 2 at 3.47 Å), 2 Y at 3.78 Å and 2 Gd at 3.79 and 3.80 Å", "Mg1": "2 Zn at 2.81 Å, 2 Ga at 2.83 Å, 2 Mg at 3.08 Å, 2 Gd at 3.28 Å and 4 Y at 3.47 Å", "Mg2": "2 Ga at 2.82 and 2.83 Å, 2 Zn at 2.83 Å, 2 Mg at 3.08 and 3.09 Å, 4 Y (2 at 3.29 and 2 at 3.46 Å) and 2 Gd at 3.47 Å", "Zn": "6 Mg (2 at 2.81 and 4 at 2.83 Å), 2 Y at 3.08 Å and 1 Gd at 3.10 Å", "Ga": "3 Mg (1 at 2.82 and 2 at 2.83 Å), 4 Y at 3.09 Å and 2 Gd at 3.11 Å"}, "lowest_mixture_of_other_formulas": [{"formula": "Y3Mg3ZnGa2", "space_group": "P-62m", "share_of_atoms": 0.667, "formation_energy_eV_per_atom": -0.518, "structure_is_from": "OQMD"}, {"formula": "Gd3Mg3ZnGa2", "space_group": "P-62m", "share_of_atoms": 0.333, "formation_energy_eV_per_atom": -0.47, "structure_is_from": "OQMD"}], "energy_above_that_mixture_meV_per_atom": 0}, "notes_on_the_results": {"notes": ["The formation energy is relative to ferromagnetic hcp Gd, hcp Y (ferromagnetic in r²SCAN, unlike the real metal; the moments lower that metal by about 40 meV per Y atom), hcp Mg, hcp Zn and α-Ga."]}, "run_times": {"relaxation_and_ground_state": ["The learned potential PET-OMat, first guess at the structure, which DFT may not use (9 atoms): 9 s on 4 vCPUs (AMD EPYC).", "r²SCAN single point, 5 runs (9 atoms, spin-polarised): from 27 s (192 k-points, light settings) to 48 s (180 k-points, light settings) on 4 vCPUs (Intel Xeon), summing to 3.0 min.", "r²SCAN single point, 8 runs (spin-polarised): from 14 s (18 atoms, 75 k-points, light settings) to 79 s (18 atoms, 240 k-points) on 16 vCPUs, summing to 4.6 min.", "r²SCAN relaxation (9 atoms, 180 k-points, spin-polarised, 4 steps): 41 s on 16 vCPUs (Intel Xeon).", "r²SCAN single point with band energies (18 atoms, 240 k-points, bands at 178 k-points, spin-polarised): 2.5 min on 16 vCPUs (Intel Xeon).", "Together these used 2.3 vCPU-hours."]}}